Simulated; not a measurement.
{"formula": "As2S3", "space_group": "P2_1/c", "property": "relaxed structure and ground state", "method": {"name": "PBEsol", "program": "VASP 6.6.1", "in_general": "The crystal is relaxed with density functional theory in VASP, a plane-wave PAW code, using PBEsol, a GGA functional, with spin. DFT starts from a learned potential's guess (PET-MAD or PET-OMat) where that lies near the starting structure, and from the starting structure too where the guess goes far. A few collinear magnetic orders are tried wherever a moment survives, and the relaxation keeps the starting symmetry unless such an order lowers it. All this is at 0 K, for perfectly ordered crystals, without zero-point energy, spin–orbit coupling, a Hubbard U or long-range dispersion forces. VASP gives the energies, forces and stresses, and our own optimiser moves the atoms and the cell, with the stress corrected for the finite cutoff."}, "structure": {"cell": {"a": 4.06, "b": 9.516, "c": 12.157, "beta": 109.03}, "sites": [["As", "4e", 0.1098, 0.3084, 0.2377], ["As", "4e", 0.3838, 0.1762, 0.0135], ["S", "4e", 0.0734, 0.7057, 0.1196], ["S", "4e", 0.1574, 0.0973, 0.1546], ["S", "4e", 0.397, 0.6194, 0.8992]], "relaxed_in": "PBEsol", "starting_structure": "a measured one from the Crystallography Open Database", "before_relaxation": {"space_group": "P2_1/c", "cell": {"a": 4.256, "b": 9.577, "c": 12.191, "beta": 109.75}, "sites": [["As", "4e", 0.098, 0.3083, 0.2353], ["As", "4e", 0.374, 0.1788, 0.0132], ["S", "4e", 0.0634, 0.7065, 0.1223], ["S", "4e", 0.1627, 0.1028, 0.1526], ["S", "4e", 0.3934, 0.6213, 0.9015]]}}, "values": {"volume_Å3_per_atom": 22.2, "density_g_per_cm3": 3.68, "formation_energy_eV_per_atom": -0.136, "band_gap_eV": 1.49, "least_direct_gap_eV": 1.76, "magnetic_order": "none"}, "measured": ["Measured at an unlisted temperature: a = 4.256 Å, b = 9.577 Å, c = 12.191 Å and β = 109.75° (Mullen and Nowacki, Zeitschrift für Kristallographie 136, 48, 1972; COD 9008211). The relaxed volume is 5.1% smaller. In the measured cell, the relaxed fractional coordinates put every atom within 0.07 Å of its measured place."], "notes_on_the_results": {"notes": ["Relaxed As₂S₃: space group P2_1/c, 20 atoms in the primitive cell, 22.20 Å³ per atom, 3.68 g/cm³", "Neighbours: As1 has 3 S (2 at 2.29 and 1 at 2.31 Å) [AsS₃ trigonal pyramid]. As2 has 3 S (1 at 2.26 and 2 at 2.32 Å) [AsS₃ trigonal pyramid]. S1 has 2 As at 2.31 and 2.32 Å (86° apart). S2 has 2 As at 2.29 and 2.32 Å (99° apart). S3 has 2 As at 2.26 and 2.29 Å (102° apart).", "The strongest bonds, judged by their lengths, form layers, and the shortest contact between those is S–S at 3.25 Å.", "DFT ends in this structure both from the starting structure and from a learned potential's guess.", "Formation energy: −0.136 eV per atom, from grey As (space group R-3m) and orthorhombic S₈ (space group Fddd).", "Magnetism: no moments survive from a start with parallel spins.", "Band gap (PBEsol): 1.49 eV, indirect, from a point near k = (0.33, 0, −0.05) to a point near k = (0.07, 0.28, −0.32). The least direct gap is 1.76 eV, at a point near k = (0.25, 0.34, −0.24). Here k is in the reciprocal axes of the conventional cell."]}, "run_times": {"this_calculation": ["VASP, PBEsol single point, 2 runs (20 atoms, spin-polarised, light settings): 49 s (12 k-points) and 1.8 min (8 k-points) on 32 vCPUs.", "The learned potential PET-OMat, finite-difference Hessian to precondition DFT's relaxation, 5 runs (20 atoms): 9 to 14 s each on 4 vCPUs (AMD EPYC), summing to 54 s.", "VASP, PBEsol relaxation, 5 runs (20 atoms): from 1.7 min (12 k-points, 4 steps) to 4.5 min (8 k-points, 10 steps) on 32 vCPUs, summing to 16 min.", "VASP, PBEsol single point with band energies (20 atoms, 20 k-points, bands at 138 k-points): 5.3 min on 32 vCPUs (AMD EPYC).", "Together these used 13 vCPU-hours."]}}